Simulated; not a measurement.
{"formula": "CdGaSbSe", "space_group": "R3m", "property": "point defect", "of": {"defect": "F on Se's site"}, "method": {"name": "HSE06 supercell at one k-point, with the atoms held where r²SCAN+rVV10 left them after a search in PBEsol, and corrected for its size", "program": "VASP 6.6.1, with our DFT code for the band gap and the permittivities, and pydefect 0.10.1 for the correction"}, "notes": ["Charges from +1 to −3 were calculated, in a supercell of 48 atoms whose images lie 11.4 Å apart. There, at one mean-value k-point, away from Γ, VASP relaxed 21 defect structures with PBEsol, and then, with r²SCAN+rVV10, the best at each charge that the defect held. A relaxation stops, often at its first step in the second functional, once it is predicted to gain under 4 meV more in the first or 8 meV in the second, and that gain is counted. One that runs out of steps may have up to 50 meV left. The size correction (after Kumagai and Oba) uses a static permittivity of 12.5 to 12.9 by axis.", "Only the nearest neighbours are listed, so longer bonds may be left out.", "The remaining notes are on the crystal's structure and ground state.", "Without spin–orbit coupling, a narrow gap in r²SCAN+rVV10 of a compound of Sb, Te, Hg or Tl can be too wide as well as too narrow.", "With spin–orbit coupling a gap in r²SCAN+rVV10 is usually too narrow, so it needn't be nearer the real one than the gap without."], "caution": "Some of these results are doubtful; see the notes after them.", "values": {"host_band_gap_eV": 0.97, "stable_charges": [1, -1], "further_charges_may_be_stable": true, "transition_levels": [{"charges": "+1/-1", "above_valence_band_eV": 0.95, "below_conduction_band_eV": 0.02}]}, "structure": {"cell": {"a": 4.305, "c": 21.238}, "sites": [["Cd", "3a", 0, 0, 0], ["Ga", "3a", 0, 0, 0.4956], ["Sb", "3a", 0, 0, 0.8692], ["Se", "3a", 0, 0, 0.3799]], "relaxed_in": "r²SCAN+rVV10", "starting_structure": "a guess, made by putting other elements into a structure that a learned potential had relaxed, and scaling its cell"}, "ground_state": {"method": "r²SCAN+rVV10", "program": "our DFT code", "energy_above_hull_meV_per_atom": 13, "magnetic_order": "none"}, "notes_on_the_results": {"notes": ["VASP then ran HSE06 on three of the defect's structures and on the perfect cell, with the atoms held. Those are the states that were stable in r²SCAN or might become so, and the hybrid hasn't tested any other charge. The valence-band top is the perfect cell's highest level, moved by r²SCAN's step from its k-point to the true top, and the gap of 1.0 eV is HSE06's by our DFT code. These values leave out spin–orbit coupling, which narrows the ground state's gap by 0.20 eV.", "As the Fermi level rises through the gap, the defect's charge goes from +1 to −1. (+1/−1) lies 0.95 eV above the valence-band top and 0.02 eV below the conduction-band bottom. It takes more than one electron at once, but there the charge 0 lies 0.01 eV higher by a hydrogen-like estimate, so near that a negative U isn't shown.", "Counting from the valence-band top, the study from r²SCAN+rVV10's energies, in the same gap, has (+1/−1) at 0.66 eV.", "At a charge of +1, it has 1 Ga at 1.91 Å and 1 Cd at 2.71 Å, where Se had 1 Ga at 2.46 Å and 3 Cd at 2.68 Å (of which 2 Cd are now 3.08 to 3.29 Å away), and lies 0.4 Å off the site. At a charge of −1, it has 2 Cd at 2.29 Å and 1 Ga at 2.28 Å, where Se had 1 Ga at 2.46 Å and 3 Cd at 2.68 Å (of which 1 Cd is now 3.18 Å away), and lies 1.1 Å off the site, and one Ga atom has moved 0.9 Å towards the defect's site.", "The level (+1/−1) lies so near the conduction-band bottom that the charge −1 may not be stable."], "on_the_method": {"known_error": "Twenty donors' levels were 0.13 eV from measured ones on average, but the eight deeper than 0.1 eV were 0.3 off and the worst 1.2."}}, "run_times": {"this_property": ["Our DFT code, r²SCAN single point, 2 runs (4 atoms): 6 s (108 k-points) and 8 s (392 k-points) on 4 vCPUs (AMD EPYC).", "Our DFT code, r²SCAN single point with band energies, 4 runs (4 atoms, 196 k-points): from 7 s (bands at 21 k-points) to 24 s (bands at 150 k-points) on 4 vCPUs (AMD EPYC), summing to 47 s.", "Our DFT code, HSE06 single point with band energies (4 atoms, 196 k-points, bands at 3 k-points): 65 s on 16 vCPUs (AMD EPYC).", "Our DFT code, r²SCAN single point with band energies (4 atoms, 196 k-points, bands at 4 k-points): 8 s on 4 vCPUs (AMD EPYC).", "Our DFT code, r²SCAN DFPT Γ-point phonons, permittivity and Born charges with their ground state (4 atoms, 392 k-points, further k-points of its own for the field's response): 49 s on 16 vCPUs (AMD EPYC).", "pydefect, finite-size charge corrections, 24 runs: 2 to 3 s each on 4 vCPUs, summing to 57 s.", "Its runs, timed or not, include those on the perfect crystal, and the semilocal search for the defect's structures."]}}